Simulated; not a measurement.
{"formula": "Bi2MoO6", "space_group": "P2_1/c", "property": "the electronic and static permittivities, Born charges and optical vibrations at Γ", "method": {"name": "the dielectric response, starting from the crystal as relaxed in HSE06+D3", "program": "our DFT code", "run_in": "HSE06+D3", "by_quantity": ["birefringence: HSE06+D3, of the electrons alone, at long wavelengths; in size", "refractive index: HSE06+D3, of the electrons alone, at long wavelengths"], "in_general": "Perturbation theory gives the electronic permittivity and, except in most magnets, the Born charges. Where it can't take the ground state's functional, another stands in. Harmonic vibrations give the ions' part. Against measurements, r²SCAN's electronic permittivity was typically 5% off (HSE06's 2%), at worst 31% high or 66% low, and the top frequency 3%. Across 120 crystals, r²SCAN's static permittivity was typically 4% off below 20, and 21% above. Our DFT code gives the electrons' response and force constants. A repeat uses VASP. Our own scripts take slopes where runs give only forces or Berry phases, impose symmetry and sum rules, find the modes, and apply Gonze and Lee's formulas.", "caveats": ["Our DFT code calculated the response to a field and the vibrations at Γ by perturbation theory in HSE06+D3, for the relaxed crystal. The force constants come from a coarser k-mesh than usual, and are corrected by the change that r²SCAN shows between the two. The field's k-mesh was a little too coarse. So the response is corrected by two thirds of the change that r²SCAN shows from that mesh to a converged one, since HSE06's electronic permittivity changed by about that share in our tests.", "Those differ slightly, which adds to the error of any difference between the runs, and can by itself fail a check."]}, "caution": "Some of these results are doubtful; see the notes after them.", "values": {"electronic_permittivity": 4.83, "static_permittivity": 27.2, "refractive_index": 2.199, "birefringence": 0.024, "lowest_optical_vibration_at_Γ_in_cm⁻¹": 24, "highest_vibration_at_Γ_without_the_longitudinal_shift_in_cm⁻¹": 968, "highest_vibration_at_Γ_with_the_longitudinal_shift_in_cm⁻¹": 971}, "structure": {"cell": {"a": 17.105, "b": 22.308, "c": 5.544, "beta": 90.43}, "sites": [["Bi", "4e", 0.0723, 0.1927, 0.0195], ["Bi", "4e", 0.0898, 0.6906, 0.0681], ["Bi", "4e", 0.0909, 0.5692, 0.4953], ["Bi", "4e", 0.2414, 0.5692, 0.9973], ["Bi", "4e", 0.2426, 0.1956, 0.4933], ["Bi", "4e", 0.2435, 0.6889, 0.5631], ["Bi", "4e", 0.4067, 0.6942, 0.9871], ["Bi", "4e", 0.4114, 0.0645, 0.4977], ["Mo", "4e", 0.0842, 0.0678, 0.5005], ["Mo", "4e", 0.2667, 0.0612, 0.0034], ["Mo", "4e", 0.4159, 0.1829, 0.0101], ["Mo", "4e", 0.4191, 0.5564, 0.5073], ["O", "4e", 0.0133, 0.0941, 0.7007], ["O", "4e", 0.0142, 0.2488, 0.2774], ["O", "4e", 0.0359, 0.0403, 0.2495], ["O", "4e", 0.0424, 0.654, 0.4063], ["O", "4e", 0.1374, 0.0085, 0.6261], ["O", "4e", 0.1387, 0.1329, 0.4097], ["O", "4e", 0.1651, 0.6152, 0.748], ["O", "4e", 0.1678, 0.7495, 0.2591], ["O", "4e", 0.1733, 0.6161, 0.2494], ["O", "4e", 0.1804, 0.2484, 0.747], ["O", "4e", 0.2049, 0.0083, 0.1257], ["O", "4e", 0.208, 0.1149, 0.8753], ["O", "4e", 0.3005, 0.6501, 0.9008], ["O", "4e", 0.3139, 0.0997, 0.2555], ["O", "4e", 0.3195, 0.0257, 0.7605], ["O", "4e", 0.3405, 0.2282, 0.1243], ["O", "4e", 0.3487, 0.7451, 0.2499], ["O", "4e", 0.3531, 0.6044, 0.369], ["O", "4e", 0.3666, 0.5093, 0.712], ["O", "4e", 0.3715, 0.1387, 0.7787], ["O", "4e", 0.4598, 0.1433, 0.2524], ["O", "4e", 0.4737, 0.5215, 0.2724], ["O", "4e", 0.4775, 0.6009, 0.6933], ["O", "4e", 0.4875, 0.2271, 0.8815]], "relaxed_in": "HSE06+D3", "starting_structure": "a measured one from the Crystallography Open Database"}, "notes_on_the_results": {"notes": ["Our DFT code calculated the response to a field and the vibrations at Γ by perturbation theory in HSE06+D3, for the relaxed crystal. The force constants come from a coarser k-mesh than usual, and are corrected by the change that r²SCAN shows between the two. The field's k-mesh was a little too coarse. So the response is corrected by two thirds of the change that r²SCAN shows from that mesh to a converged one, since HSE06's electronic permittivity changed by about that share in our tests. Uncorrected, its mean is 4.82.", "Electronic permittivity ε∞, with the ions held: 4.81 along b, and from 4.79 to 4.90 in the plane of a and c, with a mean of 4.83. Well below the gap and above the vibrations, the mean gives a refractive index of 2.199, and the birefringence is 0.024.", "Born charges in e, as means over directions, with their range over an element's sites: Bi +4.18 to +5.66, Mo +5.07 to +5.49, O −2.78 to −1.94.", "Static permittivity, with the ions free and the cell held: 23.8 along b, and from 26.0 to 31.8 in the plane of a and c, with a mean of 27.2. Of the 22.4 that the ions add to the mean, 2.64 comes from the vibration at 80 cm⁻¹ (kinetic energy 35% Mo, 34% O and 31% Bi). The lowest vibration that adds 0.1 or more is at 35 cm⁻¹ (59% Bi, 22% Mo and 19% O), and adds 0.33. The polar vibrations' mean frequency, weighted by what each adds and taken over inverse squares, is 76 cm⁻¹.", "Optical vibrations at Γ, without the longitudinal shift, run from 24 to 968 cm⁻¹, and number 429. The lowest one's kinetic energy is 73% Bi, 14% O and 13% Mo, and the highest one's 92% O. With the field that a long polar wave brings, the highest frequency in any direction is 971 cm⁻¹."], "on_the_method": {"caveats": ["D3's coefficients change steeply with this crystal's size, which may have given it a false cell, energy, modulus or magnetic order."]}}, "run_times": {"this_calculation": ["Our DFT code, HSE06+D3 DFPT Γ-point phonons with their ground state (144 atoms, 3 k-points): 8.6 h on 32 vCPUs (AMD EPYC).", "Our DFT code, r²SCAN DFPT Γ-point phonons with their ground state, 2 runs (144 atoms): 2.0 h (3 k-points) and 3.4 h (8 k-points) on 16 vCPUs (AMD EPYC).", "Our DFT code, HSE06 single point (144 atoms, 4 k-points): 13 min on 16 vCPUs (Intel Xeon).", "Our DFT code, HSE06 DFPT permittivity and Born charges with their ground state (144 atoms, 4 k-points): 11 h on 32 vCPUs (AMD EPYC).", "Our DFT code, r²SCAN DFPT permittivity and Born charges with their ground state (144 atoms, 4 k-points): 25 min on 32 vCPUs (AMD EPYC).", "Our DFT code, r²SCAN DFPT permittivity and Born charges with their ground state (144 atoms, 8 k-points, further k-points of its own for the field's response): 7.2 min on 16 vCPUs (AMD EPYC).", "Together these used 728 vCPU-hours."]}}